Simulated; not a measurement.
{"material": "amorphous SiO₂/largely crystalline HfO₂ with an oxide layer of 50% Nb and 50% Sc", "family": "dipole layers between amorphous silica and largely crystalline hafnia", "design": {"dopant": "Sc", "codopant": "Nb", "share": 50}, "added_cations_1e14_per_cm2": {"Nb": 3.63, "Sc": 3.63}, "method": "Learned potentials made this structure. NEP89 quenched the two films, and PET-MAD relaxed them, and then, with every mass set to 25 u, melted the middle of the stack at 5000 K, held it at 3200 K for 4.5 ps, cooled it to 1400 K in 9 ps and then to 100 K, and relaxed it. r²SCAN at 500 eV (PAW, Γ point, dipole correction) then relaxed it for up to 12 steps, towards 0.12 eV/Å. Atoms tagged 0 stayed where the potentials put them, and those tagged 2 moved as one body. The undoped stacks' and crystalline oxides' values were calculated beforehand in the DFT code, with the same PAW files. A threshold shift is the vacuum step of a blank, which is the same stack with a layer of HfO₂, less this stack's.", "check_against_measurements": "This method missed its check: for six elements, differences between mean shifts were 0.32 V off, where 0.25 was allowed and predicting no change gives 0.44. That supports a large change's direction, and not its size. The other quantities are unchecked. No measured shift was compared for Nb. Measured with Sc alone, in other stacks: −0.05 V for a whole film of its oxide, with fixed charge taken out (Adachi et al., ECS Transactions 11(4), 157, 2007).", "limits": "There is no silicon channel, gate metal or fixed charge, and the layer was put at the interface by hand. The potentials have no explicit long-range electrostatics. PET-MAD's energies favour large dipoles more than r²SCAN's do, so it probably exaggerates differences between layers. The slab's free faces can set its gap. The melt's height is fixed by an assumed volume for each oxide, which the added thickness mostly repeats.", "note": "This is one small glass. Its step scatters from glass to glass by 0.6 to 1.2 V, depending on the layer, so only the mean of many is a prediction. A state's shares are as the DFT code divides it among the atoms, and another division would give other shares.", "zero_of_the_shifts": "The blank only adds HfO₂ to HfO₂, which should shift nothing, yet its vacuum step lies 0.26 ± 0.05 V from that of the stack with no layer, for an unknown cause. So the zero of these shifts is unsure by about that much, and those from the blank were mostly more negative than the measured ones. This layer's mean shift is negative from the blank and positive from the stack with no layer, so the calculation doesn't show which way it moves a threshold.", "threshold_shift_of_all_cells_V": {"mean": -0.1, "standard_error": 0.065, "cells": 128, "mean_from_the_stack_with_no_layer": 0.164}, "r2SCAN": {"vacuum_step_hafnia_less_silica_eV": -2.274, "slab_gap_eV": 2.858, "highest_filled_state_shares": {"O": 0.94, "Si": 0.03, "Hf": 0.0, "Nb": 0.0, "Sc": 0.02}, "lowest_empty_state_shares": {"O": 0.33, "Si": 0.0, "Hf": 0.05, "Nb": 0.6, "Sc": 0.01}, "threshold_shift_V": 1.276, "largest_force_left_eV_per_angstrom": 0.103, "dopants": {"Nb": {"effective_coordination_number": 4.49, "oxygen_bond_angstrom": 1.906, "share_of_its_oxygens_on_Si": 0.05, "share_of_its_oxygens_on_Hf": 0.7}, "Sc": {"effective_coordination_number": 4.73, "oxygen_bond_angstrom": 2.068, "share_of_its_oxygens_on_Si": 0.32, "share_of_its_oxygens_on_Hf": 0.59}}, "Si_O_Si_bridges": 43, "oxygens_on_one_Si": 10, "O_O_bonds": 0}, "structure_from_the_learned_potentials": {"cell_angstrom": [10.5, 10.5, 29.0], "elements": "O O Si Si Si Si O Si O O O Si O O O O O O O O Si Si Si Si O O O O O O O Si O O O O O O Si O Si O O O Si Si Si Si O O Si Si Si O O O Si O O O O O O Si Si Si O O O O O O Hf O O O Hf O Hf O O Hf Hf O Hf O O O O Hf O Hf Hf O O O O O O O O O O O O O O O O Hf O O Hf Hf O Hf O O O O Hf Hf Hf O Hf Hf Hf Hf O O O O O O Hf O O O O Hf Hf O O Hf O O O O Nb O Nb O O O O Sc O Sc O O O Nb O O Sc Sc Nb O", "tags": "010000111110011101010010010000100010011011011011111011111011000100110000112111222221222122211122112221212111111212222112121212211211222112112121111111111111111111111111", "positions_angstrom": [[1.488, 1.186, 6.866], [3.391, 1.212, 9.99], [5.208, 3.607, 6.21], [2.001, 6.512, 8.431], [0.108, 1.765, 7.56], [2.524, 10.424, 6.64], [9.749, 3.373, 11.01], [9.644, 9.36, 14.831], [3.507, 3.201, 11.542], [7.91, 9.066, 11.015], [6.999, 3.202, 12.799], [10.142, 4.735, 7.86], [2.964, 9.984, 8.159], [8.813, 0.762, 10.015], [5.046, 9.674, 10.043], [8.185, 7.308, 12.932], [0.076, 7.246, 5.066], [10.235, 7.878, 14.902], [6.92, 10.474, 6.079], [6.076, 9.06, 12.643], [5.449, 0.636, 6.412], [6.545, 5.991, 6.352], [3.899, 4.763, 11.403], [3.738, 6.014, 6.075], [5.057, 3.62, 7.826], [6.454, 3.782, 10.015], [7.717, 6.801, 5.596], [5.443, 2.107, 5.733], [2.614, 6.814, 5.242], [1.752, 9.341, 5.708], [1.922, 7.286, 9.829], [5.653, 4.68, 8.89], [9.348, 0.839, 7.051], [1.266, 7.563, 7.435], [10.16, 8.812, 9.879], [9.539, 5.99, 7.04], [3.376, 6.123, 7.66], [3.519, 8.997, 11.906], [9.289, 4.85, 10.543], [9.103, 8.836, 6.181], [4.945, 9.721, 11.682], [0.367, 1.829, 9.173], [10.342, 3.314, 7.08], [5.65, 3.748, 16.212], [6.747, 4.204, 11.558], [9.23, 7.217, 5.996], [3.486, 1.572, 11.597], [7.692, 8.777, 12.61], [4.388, 5.194, 9.886], [9.001, 4.568, 8.98], [9.976, 1.791, 10.568], [4.172, 0.146, 9.038], [1.543, 6.383, 12.971], [7.978, 5.22, 11.405], [10.202, 6.177, 10.629], [0.996, 7.801, 12.12], [0.489, 7.59, 10.557], [7.96, 9.428, 8.276], [10.44, 1.241, 11.984], [9.357, 9.874, 16.405], [6.523, 4.466, 5.784], [3.907, 4.44, 5.647], [3.986, 0.092, 5.893], [8.698, 9.654, 9.763], [1.427, 7.761, 5.818], [8.323, 10.082, 6.849], [5.372, 4.964, 12.209], [2.701, 5.639, 12.044], [5.176, 6.732, 5.885], [1.083, 5.178, 8.471], [6.45, 5.825, 8.002], [5.37, 0.556, 8.032], [2.293, 4.384, 18.408], [2.614, 4.604, 16.361], [7.553, 4.247, 22.111], [0.481, 10.241, 14.329], [2.198, 9.38, 13.27], [0.453, 3.377, 18.087], [7.554, 8.028, 23.49], [0.559, 6.781, 21.909], [4.054, 4.253, 22.121], [5.804, 5.364, 22.394], [4.052, 8.031, 23.496], [2.501, 8.079, 19.844], [5.804, 0.119, 22.403], [0.554, 4.252, 22.12], [9.303, 1.482, 23.883], [7.674, 0.602, 18.27], [2.303, 1.487, 23.89], [4.053, 2.783, 23.514], [5.804, 1.484, 23.881], [0.67, 6.851, 19.709], [7.658, 1.961, 19.83], [3.852, 2.956, 17.975], [2.304, 9.179, 23.927], [2.304, 3.931, 23.934], [8.025, 8.585, 18.882], [4.541, 6.94, 15.765], [9.3, 3.927, 23.932], [0.556, 9.506, 22.111], [4.046, 1.534, 21.927], [6.829, 6.062, 17.857], [2.302, 6.737, 23.874], [2.269, 0.403, 20.299], [7.552, 1.529, 21.925], [5.879, 5.519, 20.263], [9.326, 5.15, 16.171], [5.656, 8.04, 19.79], [8.514, 9.749, 13.69], [5.74, 4.185, 18.147], [4.011, 3.613, 14.162], [4.042, 6.782, 21.91], [5.917, 4.077, 14.249], [0.556, 8.029, 23.495], [5.806, 9.175, 23.922], [2.304, 0.125, 22.408], [7.554, 9.502, 22.104], [1.916, 2.111, 15.247], [4.115, 5.545, 18.34], [4.052, 9.506, 22.111], [4.183, 9.852, 16.302], [0.554, 2.782, 23.515], [4.013, 1.655, 19.728], [9.305, 6.732, 23.862], [0.463, 1.951, 19.857], [9.304, 5.363, 22.394], [2.303, 5.369, 22.399], [2.006, 9.643, 18.702], [2.596, 8.727, 16.995], [5.807, 3.929, 23.933], [6.902, 5.686, 14.788], [0.498, 0.575, 18.276], [5.802, 6.735, 23.861], [0.555, 1.534, 21.928], [7.554, 2.78, 23.511], [2.268, 5.54, 20.268], [9.308, 0.396, 20.21], [9.302, 9.172, 23.92], [0.147, 8.635, 18.898], [7.43, 6.81, 19.743], [9.305, 0.119, 22.404], [4.868, 0.831, 12.067], [7.552, 6.776, 21.907], [4.095, 6.809, 19.879], [3.599, 9.598, 14.508], [7.763, 7.937, 15.586], [5.78, 8.901, 16.977], [9.302, 6.069, 20.075], [6.396, 6.992, 16.174], [2.36, 0.957, 12.626], [9.402, 3.533, 16.895], [2.267, 7.225, 14.162], [7.771, 3.344, 18.016], [9.62, 2.442, 15.451], [2.286, 2.891, 19.914], [6.172, 9.681, 18.79], [1.315, 6.178, 17.964], [9.115, 6.37, 14.368], [9.308, 2.968, 20.196], [4.499, 1.278, 15.981], [3.957, 0.058, 18.382], [9.276, 9.98, 18.267], [5.8, 0.446, 20.302], [5.774, 2.854, 19.679], [0.49, 1.668, 13.834], [2.603, 6.705, 16.108], [3.465, 2.859, 15.787], [0.299, 5.506, 13.425]]}, "structure_after_r2SCAN": {"cell_angstrom": [10.5, 10.5, 29.0], "elements": "O O Si Si Si Si O Si O O O Si O O O O O O O O Si Si Si Si O O O O O O O Si O O O O O O Si O Si O O O Si Si Si Si O O Si Si Si O O O Si O O O O O O Si Si Si O O O O O O Hf O O O Hf O Hf O O Hf Hf O Hf O O O O Hf O Hf Hf O O O O O O O O O O O O O O O O Hf O O Hf Hf O Hf O O O O Hf Hf Hf O Hf Hf Hf Hf O O O O O O Hf O O O O Hf Hf O O Hf O O O O Nb O Nb O O O O Sc O Sc O O O Nb O O Sc Sc Nb O", "tags": "010000111110011101010010010000100010011011011011111011111011000100110000112111222221222122211122112221212111111212222112121212211211222112112121111111111111111111111111", "positions_angstrom": [[1.488, 1.186, 6.866], [3.401, 1.226, 9.976], [5.208, 3.607, 6.21], [2.001, 6.512, 8.431], [0.108, 1.765, 7.56], [2.524, 10.424, 6.64], [9.841, 3.385, 11.019], [9.657, 9.412, 14.744], [3.539, 3.221, 11.518], [7.866, 9.155, 10.988], [7.029, 3.167, 12.751], [10.142, 4.735, 7.86], [2.964, 9.984, 8.159], [8.796, 0.812, 9.966], [5.05, 9.681, 10.04], [8.212, 7.362, 12.846], [0.076, 7.246, 5.066], [10.29, 7.947, 14.772], [6.92, 10.474, 6.079], [6.051, 9.056, 12.638], [5.449, 0.636, 6.412], [6.545, 5.991, 6.352], [3.932, 4.779, 11.387], [3.738, 6.014, 6.075], [5.057, 3.62, 7.826], [6.47, 3.773, 9.993], [7.717, 6.801, 5.596], [5.443, 2.107, 5.733], [2.614, 6.814, 5.242], [1.752, 9.341, 5.708], [1.917, 7.301, 9.819], [5.653, 4.68, 8.89], [9.348, 0.839, 7.051], [1.266, 7.563, 7.435], [10.144, 8.849, 9.885], [9.539, 5.99, 7.04], [3.376, 6.123, 7.66], [3.483, 9.036, 11.858], [9.331, 4.848, 10.544], [9.103, 8.836, 6.181], [4.931, 9.732, 11.671], [0.389, 1.828, 9.166], [10.342, 3.314, 7.08], [5.726, 3.75, 16.137], [6.779, 4.186, 11.524], [9.23, 7.217, 5.996], [3.496, 1.595, 11.573], [7.676, 8.824, 12.567], [4.408, 5.212, 9.877], [9.012, 4.552, 8.991], [9.988, 1.795, 10.543], [4.172, 0.146, 9.038], [1.574, 6.41, 12.926], [8.02, 5.19, 11.414], [10.202, 6.204, 10.606], [0.997, 7.819, 12.09], [0.48, 7.616, 10.53], [7.96, 9.428, 8.276], [10.419, 1.185, 11.943], [9.378, 9.91, 16.322], [6.523, 4.466, 5.784], [3.907, 4.44, 5.647], [3.986, 0.092, 5.893], [8.688, 9.698, 9.745], [1.427, 7.761, 5.818], [8.323, 10.082, 6.849], [5.419, 4.966, 12.176], [2.736, 5.662, 12.018], [5.176, 6.732, 5.885], [1.083, 5.178, 8.471], [6.45, 5.825, 8.002], [5.37, 0.556, 8.032], [2.356, 4.443, 18.297], [2.684, 4.661, 16.263], [7.631, 4.324, 21.979], [0.474, 10.324, 14.277], [2.163, 9.413, 13.216], [0.528, 3.429, 17.966], [7.632, 8.105, 23.358], [0.636, 6.858, 21.777], [4.131, 4.33, 21.989], [5.882, 5.441, 22.262], [4.13, 8.108, 23.364], [2.58, 8.144, 19.708], [5.882, 0.197, 22.271], [0.631, 4.329, 21.988], [9.381, 1.559, 23.751], [7.755, 0.676, 18.157], [2.38, 1.564, 23.758], [4.131, 2.86, 23.382], [5.882, 1.561, 23.748], [0.742, 6.924, 19.58], [7.721, 2.035, 19.702], [3.916, 3.004, 17.87], [2.382, 9.256, 23.795], [2.381, 4.009, 23.802], [8.102, 8.647, 18.781], [4.602, 7.053, 15.68], [9.378, 4.004, 23.8], [0.634, 9.583, 21.978], [4.124, 1.611, 21.795], [6.897, 6.11, 17.746], [2.38, 6.814, 23.742], [2.345, 0.469, 20.166], [7.63, 1.606, 21.793], [5.943, 5.59, 20.14], [9.365, 5.22, 16.097], [5.729, 8.101, 19.65], [8.495, 9.798, 13.642], [5.799, 4.247, 18.045], [4.062, 3.665, 14.09], [4.119, 6.859, 21.778], [5.975, 4.075, 14.19], [0.633, 8.106, 23.363], [5.883, 9.252, 23.79], [2.381, 0.202, 22.276], [7.631, 9.579, 21.972], [1.927, 2.168, 15.2], [4.179, 5.616, 18.209], [4.13, 9.583, 21.979], [4.267, 9.874, 16.174], [0.631, 2.859, 23.383], [4.087, 1.711, 19.596], [9.382, 6.809, 23.73], [0.551, 2.013, 19.724], [9.381, 5.44, 22.262], [2.381, 5.446, 22.267], [2.085, 9.702, 18.566], [2.67, 8.775, 16.889], [5.884, 4.006, 23.801], [6.927, 5.72, 14.685], [0.575, 0.639, 18.14], [5.88, 6.812, 23.729], [0.633, 1.611, 21.796], [7.631, 2.857, 23.379], [2.347, 5.61, 20.143], [9.392, 0.449, 20.09], [9.38, 9.25, 23.788], [0.229, 8.701, 18.784], [7.504, 6.874, 19.606], [9.383, 0.196, 22.272], [4.865, 0.841, 12.061], [7.63, 6.853, 21.775], [4.17, 6.876, 19.747], [3.589, 9.633, 14.421], [7.867, 7.948, 15.503], [5.902, 8.969, 16.836], [9.376, 6.139, 19.955], [6.465, 7.041, 16.06], [2.352, 1.013, 12.594], [9.456, 3.598, 16.799], [2.31, 7.252, 14.103], [7.831, 3.411, 17.923], [9.63, 2.527, 15.34], [2.363, 2.958, 19.808], [6.256, 9.743, 18.656], [1.367, 6.232, 17.848], [9.153, 6.423, 14.268], [9.389, 3.014, 20.063], [4.525, 1.306, 15.852], [4.039, 0.111, 18.25], [9.356, 10.046, 18.175], [5.877, 0.514, 20.169], [5.834, 2.927, 19.58], [0.511, 1.737, 13.747], [2.674, 6.762, 16.036], [3.498, 2.892, 15.696], [0.332, 5.527, 13.375]]}, "run_times": ["melt and quench of 2 cells with the learned potential PET-MAD, 64 runs (168 atoms): 2,104 to 5,550 s each on 4 vCPUs (AMD EPYC, Intel Xeon).", "r²SCAN relaxation, 128 runs (168 atoms): 101 to 1,248 s each on 16 vCPUs (AMD EPYC, Intel Xeon).", "HSE06 single point, 4 runs (168 atoms): 422 to 907 s each on 16 vCPUs (AMD EPYC, Intel Xeon)."]}